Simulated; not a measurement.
{"formula": "ZnSc2Te4", "space_group": "Fd-3m", "property": "relaxed structure and formation energy", "method": {"name": "r²SCAN+rVV10", "program": "dft"}, "notes": ["A learned potential took the relaxation's first steps, and DFT finished it. No distortion of lower symmetry was looked for, except any that an order of spins or orbitals brings, so the crystal may be unstable against one.", "The values with spin–orbit coupling rest on a further run, with no atom moved. All the others leave it out.", "The hull is built from a list of measured and predicted phases of these elements, in the same method. Most of those were relaxed by a learned potential and then loosely by DFT, which in a few left the potential's cell as it was.", "In our tests the cohesive energies of 22 transition metals missed by 0.4 eV per atom on average, and a compound carries its elements' errors in proportion.", "The formation energy is relative to hcp Zn, hcp Sc (ferromagnetic in r²SCAN+rVV10, unlike the real metal; the moments lower that metal by about 40 meV per Sc atom) and trigonal Te.", "Our list of phases has no other structure of this formula, so none was compared."], "caution": "Some of these results are doubtful; see the notes after them.", "values": {"formation_energy_eV_per_atom": -1.165, "energy_above_hull_meV_per_atom": 17, "cohesive_energy_eV_per_atom": 4.04, "band_gap_eV": 0.0, "states_at_fermi_level_per_eV_per_atom": 0.03, "unenhanced_sommerfeld_coefficient_mJ_per_K2_per_mol_of_atoms": 0.08, "density_g_per_cm3": 5.34, "volume_Å3_per_atom": 29.57, "magnetic_order": "none", "formation_energy_with_spin_orbit_eV_per_atom": -1.157, "band_gap_with_spin_orbit_eV": 0.0, "states_at_fermi_level_with_spin_orbit_per_eV_per_atom": 0.05, "dimensions_of_bonding": 3, "is_polar": false, "nearest_neighbours_Å": {"Zn–Te": 2.64, "Sc–Te": 2.91}, "neighbours": {"Zn": "4 Te at 2.64 Å [ZnTe₄ tetrahedron]", "Sc": "6 Te at 2.91 Å [ScTe₆ octahedron]", "Te": "1 Zn at 2.64 Å and 3 Sc at 2.91 Å"}, "lowest_mixture_of_other_formulas": [{"formula": "Sc2Te3", "space_group": "Fddd", "share_of_atoms": 0.714, "formation_energy_eV_per_atom": -1.442, "structure_is_from": "the Materials Project"}, {"formula": "ZnTe", "space_group": "F-43m", "share_of_atoms": 0.286, "formation_energy_eV_per_atom": -0.534, "structure_is_from": "the Materials Project"}], "energy_above_that_mixture_meV_per_atom": 17}, "structure": {"origin_choice": 2, "cell": {"a": 11.831}, "sites": [["Zn", "8a", 0.125, 0.125, 0.125], ["Sc", "16d", 0.5, 0.5, 0.5], ["Te", "32e", 0.2537, 0.2537, 0.2537]], "relaxed_in": "r²SCAN+rVV10", "before_relaxation": {"source": "a calculated one from the Alexandria database", "space_group": "Fd-3m", "origin_choice": 2, "cell": {"a": 11.943}, "sites": [["Zn", "8a", 0.125, 0.125, 0.125], ["Sc", "16d", 0.5, 0.5, 0.5], ["Te", "32e", 0.2544, 0.2544, 0.2544]]}}, "notes_on_the_results": {"notes": ["The states at the Fermi level are averaged over about 0.1 eV. Its bands overlap so little that this average may be what gives it most of them, so they and the Sommerfeld coefficient are only rough.", "Through its 4 Te, Zn shares corners with 12 Sc. Through its 6 Te, Sc shares edges with 6 Sc, and corners with 6 Zn.", "The relaxed crystal is itself among the listed phases, one built by analogy.", "No lower state came from starting with parallel spins.", "It has no gap, as the valence and conduction bands overlap, by at least 0.03 eV.", "With spin–orbit coupling it has no gap, as the valence and conduction bands overlap by at least 0.04 eV. Without it there is none, as they overlap by at least 0.03 eV. The two overlaps come from different k-points, so a change in them needn't all be the coupling's.", "Its bands, in r²SCAN+rVV10, touch or overlap only slightly, and that functional can close a real gap."], "on_the_method": {"known_error": "On compounds with a large volume per atom in our tests, it missed measured formation enthalpies by 0.06 eV per atom and volumes by 1.7% on average. Its competing phases and elements may have used any of our builds. Put on one zero, their energies agreed within 0.13 meV per atom in nine of ten, but about one magnetic run in fifty ended in another state."}}, "run_times": {"relaxation_and_ground_state": ["The learned potential PET-MAD, first guess at the structure, which DFT may not use (14 atoms): 16 s on 4 vCPUs (AMD EPYC).", "r²SCAN+rVV10 single point, 5 runs (14 atoms): from 10 s (5×5×5 k-mesh, light settings) to 18 s (5×5×5 k-mesh, spin-polarised, light settings) on 4 vCPUs (AMD EPYC), summing to 74 s.", "r²SCAN+rVV10 relaxation (14 atoms, 5×5×5 k-mesh, 5 steps): 10 s on 16 vCPUs (AMD EPYC).", "r²SCAN+rVV10 single point with band energies, 2 runs (14 atoms, 5×5×5 k-mesh): 9 s (bands at 29 k-points) and 13 s (bands at 72 k-points) on 16 vCPUs (AMD EPYC).", "r²SCAN+rVV10 single point with band energies (14 atoms, 5×5×5 k-mesh, bands at 9 k-points): 17 s on 4 vCPUs (AMD EPYC).", "r²SCAN+rVV10 single point with density of states (14 atoms, 4×4×4 k-mesh, 8×8×8 k-mesh for the density of states): 10 s on 16 vCPUs (AMD EPYC).", "r²SCAN+rVV10+SOC single point with density of states (14 atoms, 4×4×4 k-mesh, 8×8×8 k-mesh for the density of states): 1.8 min on 16 vCPUs (AMD EPYC).", "r²SCAN+rVV10+SOC single point with band energies (14 atoms, 4×4×4 k-mesh, bands at 10 k-points): 12 s on 16 vCPUs (AMD EPYC).", "Together these used 50 vCPU-minutes."]}}